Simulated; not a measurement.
{"formula": "K2Cr2TiS6", "space_group": "C2/m", "property": "electric field gradients and quadrupole couplings", "method": {"name": "r²SCAN", "program": "dft", "known_error": "In our tests on 74 crystals, none a known magnet or with a U, 83 quadrupole couplings lay typically 10% from the measured ones, but small ones can be far off, and in four salts with nearly degenerate d orbitals Fe's Mössbauer splittings were mostly 1.6 to 3 times too large."}, "notes": ["The gradients are for atoms at rest. Vzz is the tensor's principal value of largest size. A coupling is the size of eQVzz/h, for the isotope's tabulated quadrupole moment Q (Stone, IAEA, INDC(NDS)-0833, 2021). A site's number counts its element's sites in the structure's order.", "The remaining notes are on the crystal's structure and ground state.", "r²SCAN can choose the wrong magnetic order, or give one to a crystal that really has none."], "caution": "The crystal's structure or ground state is in some doubt; see the notes after the results.", "values": {"sites": {"K": {"Vzz_1e21_V_per_m2": -3.07, "asymmetry": 0.04, "isotope": "39K", "quadrupole_coupling_size_MHz": 4.48, "highest_NQR_line_MHz": 2.24}, "Cr": {"Vzz_1e21_V_per_m2": -0.62, "asymmetry": 0.62, "isotope": "53Cr", "quadrupole_coupling_size_MHz": 2.25, "highest_NQR_line_MHz": 1.2}, "Ti": {"Vzz_1e21_V_per_m2": -0.29, "asymmetry": 0.21, "Vzz_axis": "at 60° to its shortest bond (to S)", "isotope": "49Ti", "quadrupole_coupling_size_MHz": 1.76, "highest_NQR_line_MHz": 0.375}, "S1": {"Vzz_1e21_V_per_m2": -2.67, "asymmetry": 0.75, "isotope": "33S", "quadrupole_coupling_size_MHz": 4.49, "highest_NQR_line_MHz": 2.44}, "S2": {"Vzz_1e21_V_per_m2": -2.87, "asymmetry": 0.7, "isotope": "33S", "quadrupole_coupling_size_MHz": 4.81, "highest_NQR_line_MHz": 2.59}}}, "structure": {"cell": {"a": 6.09, "b": 10.589, "c": 7.702, "beta": 105.32}, "sites": [["K", "4g", 0, 0.1654, 0], ["Cr", "4h", 0, 0.3321, 0.5], ["Ti", "2c", 0, 0, 0.5], ["S", "4i", 0.278, 0, 0.321], ["S", "8j", 0.2284, 0.1668, 0.6802]], "relaxed_in": "r²SCAN", "starting_structure": "a calculated one from the Alexandria database"}, "ground_state": {"method": "r²SCAN", "program": "dft", "energy_above_hull_meV_per_atom": 0, "magnetic_order": "antiferromagnetic", "kind_of_order_is_decided_in_this_method": false}, "notes_on_the_results": {"notes": ["The gradients are those of the magnetic state, whose order, uneven filling of the orbitals or slight distortion can give a site a gradient or an asymmetry that the structure's symmetry forbids. Where it makes a site's atoms differ, the largest is given. Vzz runs from −2.87 to −2.62 at S2. An NQR line leaves out the hyperfine field of that order, which would split it.", "The remaining notes are on the crystal's structure and ground state.", "In its magnetic order, a distortion shifts atoms by up to 0.01 Å, which is averaged out in the structure that is given.", "Without a U, the gap in r²SCAN of a compound with moments on an open d shell can be several times too narrow."]}, "run_times": {"this_property": ["r²SCAN single point with electric field gradients (22 atoms, 90 k-points, spin-polarised): 1.7 min on 16 vCPUs (Intel Xeon)."]}}